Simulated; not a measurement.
{"material": "amorphous SiO₂/largely crystalline HfO₂ with an oxide layer of 75% Ge and 25% Sr", "family": "dipole layers between amorphous silica and largely crystalline hafnia", "design": {"dopant": "Ge", "codopant": "Sr", "share": 25}, "added_cations_1e14_per_cm2": {"Ge": 5.44, "Sr": 1.81}, "method": "Learned potentials made this structure. NEP89 quenched the two films, and PET-MAD relaxed them, and then, with every mass set to 25 u, melted the middle of the stack at 5000 K, held it at 3200 K for 4.5 ps, cooled it to 1400 K in 9 ps and then to 100 K, and relaxed it. r²SCAN at 500 eV (PAW, Γ point, dipole correction) then relaxed it for up to 12 steps, towards 0.12 eV/Å. Atoms tagged 0 stayed where the potentials put them, and those tagged 2 moved as one body. The undoped stacks' and crystalline oxides' values were calculated beforehand in the DFT code, with the same PAW files. A threshold shift is the vacuum step of a blank, which is the same stack with a layer of HfO₂, less this stack's.", "check_against_measurements": "This method missed its check: for six elements, differences between mean shifts were 0.32 V off, where 0.25 was allowed and predicting no change gives 0.44. That supports a large change's direction, and not its size. The other quantities are unchecked. No measured shift was compared for Ge. Measured with Sr alone, in other stacks: the most negative of five caps of unknown dose (Kirsch et al., Applied Physics Letters, 2008), whose shifts were 0.25 to 0.6 V in size (Sivasubramani et al., VLSI Symposium 2007).", "limits": "There is no silicon channel, gate metal or fixed charge, and the layer was put at the interface by hand. The potentials have no explicit long-range electrostatics. PET-MAD's energies favour large dipoles more than r²SCAN's do, so it probably exaggerates differences between layers. The slab's free faces can set its gap. The melt's height is fixed by an assumed volume for each oxide, which the added thickness mostly repeats.", "note": "This is one small glass. Its step scatters from glass to glass by 0.6 to 1.2 V, depending on the layer, so only the mean of many is a prediction. A state's shares are as the DFT code divides it among the atoms, and another division would give other shares.", "zero_of_the_shifts": "The blank only adds HfO₂ to HfO₂, which should shift nothing, yet its vacuum step lies 0.26 ± 0.05 V from that of the stack with no layer, for an unknown cause. So the zero of these shifts is unsure by about that much, and those from the blank were mostly more negative than the measured ones.", "threshold_shift_of_all_cells_V": {"mean": -0.5, "standard_error": 0.07, "cells": 128, "mean_from_the_stack_with_no_layer": -0.235}, "r2SCAN": {"vacuum_step_hafnia_less_silica_eV": -1.062, "slab_gap_eV": 4.005, "highest_filled_state_shares": {"O": 0.94, "Si": 0.0, "Hf": 0.06, "Ge": 0.0, "Sr": 0.0}, "lowest_empty_state_shares": {"O": 0.41, "Si": 0.0, "Hf": 0.58, "Ge": 0.01, "Sr": 0.0}, "threshold_shift_V": -0.556, "largest_force_left_eV_per_angstrom": 0.067, "dopants": {"Ge": {"effective_coordination_number": 4.13, "oxygen_bond_angstrom": 1.76, "share_of_its_oxygens_on_Si": 0.35, "share_of_its_oxygens_on_Hf": 0.45}, "Sr": {"effective_coordination_number": 6.18, "oxygen_bond_angstrom": 2.527, "share_of_its_oxygens_on_Si": 0.38, "share_of_its_oxygens_on_Hf": 0.46}}, "Si_O_Si_bridges": 43, "oxygens_on_one_Si": 10, "O_O_bonds": 0}, "structure_from_the_learned_potentials": {"cell_angstrom": [10.5, 10.5, 30.0], "elements": "O O O O O O Si Si O Si Si O Si Si O O O Si O O O O O Si O Si O O O O O O Si O O Si Si Si O Si O O O O Si O O O Si O O Si Si Si O Si O O O Si O Si O O O Si O O O Si O O O Hf O Hf O O Hf O O O O O Hf Hf O O O O O O Hf O Hf O O O O Hf O O O O O O Hf Hf Hf Hf O O Hf O O O Hf Hf O O O Hf O O O Hf Hf Hf O Hf O O O Hf Hf O O Hf O O O O O Hf O O O O O Ge O O O O O O Ge Sr Ge O Sr O O Ge Ge Ge", "tags": "0100101101011100000011111000011001011101100101010000111000100011111111112112211222121222121121121111222111121211222221222121222221211211121121111111111111111111111111", "positions_angstrom": [[6.141, 8.973, 7.77], [10.049, 3.612, 12.681], [9.391, 1.949, 9.53], [10.166, 5.298, 6.724], [0.518, 7.785, 10.475], [6.963, 2.756, 8.882], [8.34, 3.203, 9.616], [0.989, 8.434, 14.262], [1.742, 6.793, 5.952], [5.068, 8.791, 10.698], [8.683, 5.002, 7.33], [8.666, 0.373, 11.553], [8.871, 4.569, 12.156], [3.539, 9.198, 13.145], [5.403, 3.307, 6.924], [3.148, 7.397, 8.129], [1.824, 9.548, 8.453], [3.17, 6.574, 6.724], [3.683, 3.306, 8.902], [4.172, 9.455, 9.519], [6.386, 1.886, 14.013], [5.116, 4.196, 13.882], [8.479, 8.307, 11.586], [3.232, 3.687, 10.454], [5.516, 7.399, 10.058], [0.199, 6.823, 6.474], [8.494, 9.266, 7.046], [4.538, 7.1, 5.995], [6.724, 8.22, 5.474], [3.758, 2.383, 11.267], [1.507, 1.959, 12.577], [7.877, 6.436, 7.108], [0.592, 8.653, 9.04], [1.697, 3.959, 11.003], [10.077, 9.801, 9.523], [9.038, 0.425, 9.974], [9.907, 7.517, 11.675], [7.017, 0.496, 14.636], [7.638, 0.006, 9.284], [7.661, 9.656, 11.994], [4.9, 3.845, 18.468], [3.407, 5.007, 6.975], [8.854, 4.558, 8.903], [9.491, 5.94, 11.603], [5.357, 8.448, 6.413], [6.29, 5.559, 11.563], [4.016, 9.436, 6.755], [3.066, 10.451, 12.203], [8.147, 7.855, 6.264], [7.968, 3.675, 6.644], [6.979, 1.038, 6.937], [7.304, 10.127, 7.757], [3.058, 1.529, 12.459], [5.25, 5.857, 10.341], [8.422, 0.843, 15.276], [4.506, 4.257, 7.891], [0.11, 7.644, 7.876], [5.345, 5.358, 8.804], [0.033, 0.297, 17.018], [3.329, 9.028, 8.203], [9.567, 7.525, 5.496], [6.842, 2.643, 7.272], [8.056, 3.637, 11.126], [2.419, 8.148, 13.603], [4.379, 8.318, 12.087], [5.035, 2.692, 14.5], [3.898, 5.122, 10.853], [4.229, 9.863, 14.414], [6.275, 9.727, 11.166], [1.142, 3.529, 12.491], [10.439, 7.853, 13.171], [0.916, 7.749, 15.723], [10.365, 3.568, 24.524], [3.562, 2.52, 17.605], [10.484, 4.767, 16.171], [10.363, 10.259, 22.998], [5.114, 9.14, 22.711], [0.977, 5.68, 18.497], [5.334, 7.053, 20.457], [5.113, 6.418, 22.512], [5.114, 3.889, 22.702], [6.862, 3.569, 24.521], [1.835, 10.13, 18.81], [8.613, 9.144, 22.705], [4.826, 3.525, 20.462], [6.863, 5.007, 22.992], [10.366, 6.375, 24.464], [10.361, 1.125, 24.475], [9.928, 2.474, 20.22], [1.613, 9.139, 22.707], [10.4, 5.096, 20.795], [3.37, 4.885, 20.873], [1.613, 7.666, 24.095], [3.47, 10.118, 20.972], [0.31, 0.885, 18.954], [8.614, 3.894, 22.709], [4.96, 2.572, 16.085], [6.651, 2.643, 19.951], [5.225, 8.861, 19.208], [4.94, 0.278, 19.847], [5.121, 1.168, 22.514], [8.614, 6.421, 22.509], [3.36, 8.815, 24.526], [3.768, 2.011, 19.792], [9.501, 7.862, 18.37], [6.12, 10.454, 15.901], [6.952, 4.381, 18.456], [1.614, 2.42, 24.1], [9.01, 7.018, 20.161], [5.113, 7.668, 24.098], [6.533, 7.891, 16.828], [0.565, 2.33, 15.232], [10.366, 5.005, 22.992], [3.364, 6.372, 24.467], [1.618, 6.416, 22.509], [10.362, 8.816, 24.522], [3.363, 10.253, 22.997], [1.751, 9.168, 20.45], [6.863, 6.375, 24.466], [6.864, 8.817, 24.524], [8.615, 1.173, 22.514], [8.178, 1.456, 20.446], [1.615, 3.887, 22.705], [7.19, 7.678, 20.493], [3.365, 3.566, 24.522], [3.364, 5.005, 22.992], [8.613, 7.671, 24.094], [5.115, 2.421, 24.096], [3.366, 1.124, 24.467], [10.206, 3.96, 18.922], [1.61, 1.166, 22.517], [8.601, 5.492, 18.933], [3.118, 7.525, 20.323], [6.864, 10.259, 22.999], [10.358, 6.709, 16.966], [0.428, 7.634, 20.556], [8.521, 3.216, 17.977], [8.614, 2.421, 24.101], [6.274, 5.128, 20.544], [6.715, 0.064, 20.859], [6.868, 1.126, 24.474], [4.612, 0.627, 17.849], [1.234, 2.646, 18.351], [1.726, 6.06, 20.334], [7.232, 9.812, 13.534], [8.78, 0.433, 18.945], [6.244, 6.734, 14.291], [5.087, 6.387, 18.541], [6.952, 4.998, 16.52], [1.362, 3.918, 15.431], [1.732, 4.391, 13.756], [2.773, 0.868, 16.234], [3.747, 1.994, 13.835], [3.825, 8.672, 16.753], [7.928, 4.731, 13.489], [0.097, 10.335, 20.842], [5.025, 7.92, 17.722], [8.348, 9.646, 17.028], [4.328, 10.298, 16.16], [8.784, 7.042, 15.755], [8.62, 3.173, 15.44], [0.841, 10.055, 14.423], [2.728, 3.943, 16.432], [6.264, 5.318, 13.273], [7.127, 6.589, 15.811], [1.062, 0.708, 15.709]]}, "structure_after_r2SCAN": {"cell_angstrom": [10.5, 10.5, 30.0], "elements": "O O O O O O Si Si O Si Si O Si Si O O O Si O O O O O Si O Si O O O O O O Si O O Si Si Si O Si O O O O Si O O O Si O O Si Si Si O Si O O O Si O Si O O O Si O O O Si O O O Hf O Hf O O Hf O O O O O Hf Hf O O O O O O Hf O Hf O O O O Hf O O O O O O Hf Hf Hf Hf O O Hf O O O Hf Hf O O O Hf O O O Hf Hf Hf O Hf O O O Hf Hf O O Hf O O O O O Hf O O O O O Ge O O O O O O Ge Sr Ge O Sr O O Ge Ge Ge", "tags": "0100101101011100000011111000011001011101100101010000111000100011111111112112211222121222121121121111222111121211222221222121222221211211121121111111111111111111111111", "positions_angstrom": [[6.141, 8.973, 7.77], [10.159, 3.524, 12.698], [9.391, 1.949, 9.53], [10.166, 5.298, 6.724], [0.563, 7.759, 10.447], [6.963, 2.756, 8.882], [8.345, 3.2, 9.614], [1.081, 8.306, 14.204], [1.742, 6.793, 5.952], [5.103, 8.75, 10.666], [8.683, 5.002, 7.33], [8.688, 0.305, 11.551], [8.985, 4.487, 12.169], [3.632, 9.054, 13.124], [5.403, 3.307, 6.924], [3.148, 7.397, 8.129], [1.824, 9.548, 8.453], [3.17, 6.574, 6.724], [3.683, 3.306, 8.902], [4.172, 9.455, 9.519], [6.516, 1.601, 13.935], [5.291, 3.938, 13.808], [8.535, 8.206, 11.474], [3.302, 3.633, 10.473], [5.567, 7.373, 10.005], [0.199, 6.823, 6.474], [8.494, 9.266, 7.046], [4.538, 7.1, 5.995], [6.724, 8.22, 5.474], [3.845, 2.313, 11.254], [1.606, 1.836, 12.532], [7.877, 6.436, 7.108], [0.592, 8.653, 9.04], [1.768, 3.886, 11.013], [10.077, 9.801, 9.523], [9.04, 0.421, 9.975], [9.965, 7.439, 11.638], [7.181, 0.254, 14.615], [7.638, 0.006, 9.284], [7.726, 9.536, 11.95], [5.18, 3.557, 18.453], [3.407, 5.007, 6.975], [8.854, 4.558, 8.903], [9.604, 5.849, 11.597], [5.357, 8.448, 6.413], [6.352, 5.561, 11.578], [4.016, 9.436, 6.755], [3.19, 10.334, 12.192], [8.147, 7.855, 6.264], [7.968, 3.675, 6.644], [6.979, 1.038, 6.937], [7.304, 10.127, 7.757], [3.163, 1.414, 12.432], [5.299, 5.838, 10.356], [8.583, 0.631, 15.247], [4.506, 4.257, 7.891], [0.11, 7.644, 7.876], [5.345, 5.358, 8.804], [0.261, 0.072, 16.993], [3.329, 9.028, 8.203], [9.567, 7.525, 5.496], [6.842, 2.643, 7.272], [8.118, 3.599, 11.142], [2.493, 7.994, 13.52], [4.453, 8.192, 12.039], [5.204, 2.445, 14.454], [3.975, 5.061, 10.888], [4.338, 9.65, 14.412], [6.314, 9.67, 11.167], [1.254, 3.411, 12.496], [10.478, 7.802, 13.13], [1.018, 7.615, 15.663], [10.662, 3.301, 24.513], [3.817, 2.262, 17.602], [10.736, 4.52, 16.189], [10.66, 9.992, 22.987], [5.41, 8.873, 22.7], [1.227, 5.455, 18.47], [5.606, 6.765, 20.446], [5.41, 6.151, 22.501], [5.411, 3.622, 22.691], [7.158, 3.302, 24.51], [2.081, 9.844, 18.79], [8.91, 8.877, 22.695], [5.107, 3.252, 20.451], [7.16, 4.74, 22.981], [10.663, 6.108, 24.453], [10.658, 0.858, 24.464], [10.181, 2.218, 20.162], [1.909, 8.872, 22.696], [10.694, 4.828, 20.78], [3.655, 4.619, 20.856], [1.909, 7.399, 24.084], [3.765, 9.854, 20.955], [0.576, 0.619, 18.928], [8.911, 3.627, 22.698], [5.176, 2.297, 16.039], [6.937, 2.338, 19.92], [5.516, 8.6, 19.208], [5.226, 0.017, 19.838], [5.418, 0.901, 22.503], [8.91, 6.154, 22.498], [3.657, 8.548, 24.515], [4.043, 1.745, 19.785], [9.72, 7.573, 18.344], [6.308, 10.16, 15.865], [7.234, 4.064, 18.434], [1.91, 2.153, 24.089], [9.29, 6.725, 20.15], [5.41, 7.401, 24.087], [6.793, 7.617, 16.873], [0.813, 2.128, 15.217], [10.662, 4.738, 22.981], [3.661, 6.105, 24.456], [1.915, 6.149, 22.498], [10.658, 8.549, 24.512], [3.66, 9.986, 22.986], [2.029, 8.914, 20.448], [7.16, 6.108, 24.456], [7.161, 8.55, 24.513], [8.911, 0.906, 22.504], [8.462, 1.156, 20.437], [1.912, 3.62, 22.694], [7.468, 7.365, 20.508], [3.662, 3.299, 24.512], [3.661, 4.738, 22.982], [8.909, 7.404, 24.083], [5.412, 2.154, 24.086], [3.663, 0.857, 24.456], [10.48, 3.699, 18.87], [1.906, 0.9, 22.506], [8.857, 5.186, 18.946], [3.39, 7.264, 20.323], [7.16, 9.992, 22.988], [10.584, 6.473, 16.926], [0.706, 7.372, 20.522], [8.816, 2.942, 17.898], [8.911, 2.154, 24.09], [6.539, 4.833, 20.509], [7.001, -0.219, 20.859], [7.165, 0.859, 24.464], [4.848, 0.363, 17.837], [1.526, 2.378, 18.316], [2.004, 5.8, 20.306], [7.391, 9.569, 13.514], [9.054, 0.139, 18.933], [6.318, 6.504, 14.383], [5.31, 6.11, 18.537], [7.168, 4.708, 16.507], [1.621, 3.7, 15.44], [1.898, 4.221, 13.761], [2.987, 0.62, 16.243], [3.856, 1.822, 13.82], [4.064, 8.392, 16.754], [8.038, 4.63, 13.491], [0.379, 10.091, 20.836], [5.265, 7.651, 17.734], [8.586, 9.398, 16.989], [4.527, 10.031, 16.165], [8.984, 6.712, 15.732], [8.862, 2.951, 15.362], [0.997, 9.927, 14.371], [3.002, 3.712, 16.419], [6.355, 5.168, 13.268], [7.315, 6.31, 15.826], [1.292, 0.507, 15.697]]}, "run_times": ["melt and quench of 2 cells with the learned potential PET-MAD, 64 runs (166 atoms): 2,012 to 7,295 s each on 4 vCPUs (AMD EPYC, Intel Xeon).", "r²SCAN relaxation, 128 runs (166 atoms): 103 to 1,021 s each on 16 vCPUs (AMD EPYC, Intel Xeon).", "HSE06 single point, 4 runs (166 atoms): 735 to 802 s each on 16 vCPUs (AMD EPYC, Intel Xeon)."]}